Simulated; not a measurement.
{"formula": "SrMn7O12", "space_group": "Im-3", "property": "relaxed structure and formation energy", "method": {"name": "r²SCAN+U (U = 1.7 eV on Mn)", "program": "dft", "known_error": "On oxides and halides with a U in our tests, it missed measured formation enthalpies by 0.03 eV per atom and volumes by 1% on average. Its competing phases and elements may have used any of our builds. Put on one zero, their energies agreed within 0.13 meV per atom in nine of ten, but about one magnetic run in fifty ended in another state."}, "notes": ["A learned potential took the relaxation's first steps, and DFT finished it. No distortion of lower symmetry was looked for, except any that an order of spins or orbitals brings, so the crystal may be unstable against one.", "The hull is built from a list of measured and predicted phases of these elements, in the same method. Most of those were relaxed by a learned potential and then loosely by DFT, which in a few left the potential's cell as it was.", "The energies of the metals with a U, and of O₂, F₂ and Cl₂, each have a shift that is fitted to measured formation enthalpies.", "The states at the Fermi level are averaged over about 0.1 eV.", "A label such as Mn1 counts that element's sites, in the structure's order.", "The formation energy is relative to fcc Sr (ferromagnetic in r²SCAN, unlike the real metal; the moments lower that metal by about 8 meV per Sr atom), Mn's fitted energy and O₂'s fitted energy.", "r²SCAN+U can choose the wrong magnetic order, or give one to a crystal that really has none."], "caution": "Some of these results are doubtful; see the notes after them.", "structure": {"cell": {"a": 7.426}, "sites": [["Sr", "2a", 0, 0, 0], ["Mn", "6b", 0, 0.5, 0.5], ["Mn", "8c", 0.25, 0.25, 0.25], ["O", "24g", 0, 0.1799, 0.3116]], "relaxed_in": "r²SCAN+U (U = 1.7 eV on Mn)", "before_relaxation": {"source": "a calculated one from the Materials Project", "space_group": "Im-3", "cell": {"a": 7.399}, "sites": [["Sr", "2a", 0, 0, 0], ["Mn", "6b", 0, 0.5, 0.5], ["Mn", "8c", 0.25, 0.25, 0.25], ["O", "24g", 0, 0.1805, 0.3115]]}}, "values": {"formation_energy_eV_per_atom": -2.163, "energy_above_hull_meV_per_atom": 0, "band_gap_eV": 0.0, "states_at_fermi_level_per_eV_per_atom": 0.12, "unenhanced_sommerfeld_coefficient_mJ_per_K2_per_mol_of_atoms": 0.29, "density_g_per_cm3": 5.39, "volume_Å3_per_atom": 10.24, "magnetic_order": "ferromagnetic", "kind_of_order_is_decided_in_this_method": false, "net_moment_μB_per_formula_unit": 27.0, "dimensions_of_bonding": 3, "is_polar": false, "nearest_neighbours_Å": {"Mn–O": 1.93, "Sr–O": 2.67}, "neighbours": {"Sr": "12 O at 2.67 Å [SrO₁₂ icosahedron]", "Mn1": "8 O (4 at 1.93 and 4 at 2.76 Å) [MnO₄ square]", "Mn2": "6 O at 1.98 Å [MnO₆ octahedron]", "O": "4 Mn (1 at 1.93, 2 at 1.98 and 1 at 2.76 Å) and 1 Sr at 2.67 Å"}, "shortest_distances_of_other_pairs_Å": {"Sr–Mn": 3.22, "Mn–Mn": 3.22}, "lowest_mixture_of_other_formulas": [{"formula": "Mn2O3", "space_group": "Pbca", "share_of_atoms": 0.75, "formation_energy_eV_per_atom": -2.018, "structure_is_from": "the Materials Project"}, {"formula": "SrMnO3", "space_group": "C222_1", "share_of_atoms": 0.25, "formation_energy_eV_per_atom": -2.551, "structure_is_from": "the Materials Project"}], "energy_above_that_mixture_meV_per_atom": -12}, "notes_on_the_results": {"notes": ["Through its 12 O, Sr shares faces with 8 Mn, edges with 6 Mn, and corners with 12 Mn. Through its 8 O, Mn1 shares edges with 2 Sr and 12 Mn, and corners with 4 Sr. Through its 6 O, Mn2 shares faces with 2 Sr, edges with 6 Mn, and corners with 6 Mn (Mn–O–Mn 139°).", "No other structure of this formula was found to lie lower.", "The relaxed crystal is itself among the listed phases, one from the Materials Project, and the Materials Project or the COD lists a sample in its space group.", "The Mn ions lie on a symmetry axis and, by a rough count from the net moment, may have their d level partly filled, and no run started from a Jahn–Teller distortion that alternates from ion to ion. So r²SCAN+U could have missed a gap that needs such a distortion, or an order of the orbitals or charges.", "Occupations of the d shells' natural orbitals, out of 1 for each spin, with U = 1.7 eV on Mn: Mn1, majority 0.99 × 3, 0.98, 0.55 and minority 0.25, 0.09 × 2, 0.05 × 2; Mn2, majority 1.00, 0.99 × 2, 0.70 × 2 and minority 0.20 × 2, 0.09, 0.07 × 2.", "The electrons with a U may settle in several states, and this is the lowest that a search found in this cell.", "Its Fermi level lies about 1.0 eV above a gap of about 0.4 eV, with 3 electrons between them for every 20 atoms.", "The crystal comes out as a metal with its U, which suits insulators: a U favours moments, and an order of charges or orbitals that would open a gap can be missed."]}, "run_times": {"relaxation_and_ground_state": ["r²SCAN+U single point, 15 runs (20 atoms, spin-polarised): from 8 s (3×3×3 k-mesh, light settings) to 22 s (4×4×4 k-mesh) on 4 vCPUs (AMD EPYC), summing to 3.5 min.", "r²SCAN+U single point, 6 runs (spin-polarised): from 7 s (20 atoms, 5×5×5 k-mesh, light settings) to 47 s (40 atoms, 108 k-points, light settings) on 16 vCPUs (AMD EPYC), summing to 2.4 min.", "r²SCAN+U search for the lowest filling of the orbitals, 2 runs (20 atoms, 3×3×3 k-mesh, spin-polarised, light settings): 10 s to 1.8 min each on 4 vCPUs (AMD EPYC).", "r²SCAN+U relaxation, 3 runs (20 atoms, 6×6×6 k-mesh, spin-polarised): from 12 s (5 steps) to 74 s (14 steps) on 16 vCPUs (AMD EPYC), summing to 1.9 min.", "r²SCAN+U single point, 3 runs (spin-polarised, light settings): from 11 s (20 atoms, 5×5×5 k-mesh) to 72 s (40 atoms, 108 k-points) on 16 vCPUs (AMD EPYC), summing to 1.7 min.", "r²SCAN+U single point with band energies, 2 runs (20 atoms, 8×8×8 k-mesh, spin-polarised): 10 s (bands at 4 k-points) and 19 s (bands at 64 k-points) on 16 vCPUs (AMD EPYC).", "Together these used 2.1 vCPU-hours."]}}